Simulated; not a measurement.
{"formula": "Ag2SiTeS4", "space_group": "P1", "property": "surface energy and band edges", "of": {"face": "(0 0 1)", "terminations": ["half a plane of Te, with S at 0.86 Å beneath it as cut", "half a plane of Te, with Ag at 1.08 Å beneath it as cut"]}, "method": {"name": "r²SCAN+rVV10 on a slab", "program": "dft"}, "notes": ["The cut leaves half of one plane on each side, and a face that ends in a whole plane can have very different values.", "The cut breaks 4.4 Te–S (2.51 to 2.82 Å), 2.9 Ag–S (2.71 Å) and 2.9 Ag–Te (2.87 to 3.23 Å) bonds per nm², besides 2.9 Ag–S (3.21 Å) contacts, for the two new faces together.", "The slab's two sides differ, so its energy and stress are their means, and any pair of numbers is in the order of the terminations.", "The slab is bare and stoichiometric. A learned potential (PET-OMat) chose its cut.", "The values leave out spin–orbit coupling.", "The remaining notes are on the crystal's structure and ground state.", "r²SCAN+rVV10 puts Cu's and Ag's filled d levels too high, so such a compound's gap is typically 0.6 to 1.1 eV too narrow, and can close."], "caution": "Some of these results are doubtful; see the notes after them.", "values": {"mean_surface_energy_J_per_m2": null, "ionisation_energy_eV": null, "electron_affinity_eV": null}, "structure": {"cell": {"a": 5.889, "b": 6.099, "c": 6.339, "alpha": 107.43, "beta": 114.64, "gamma": 106.56}, "sites": [["Ag", "1a", 0, 0, 0], ["Ag", "1a", -0.0415, 0.314, 0.5721], ["Si", "1a", 0.3673, 0.8743, 0.6655], ["Te", "1a", 0.6121, 0.4493, 0.2135], ["S", "1a", 0.0026, -0.1126, 0.3839], ["S", "1a", 0.3082, 0.8227, 0.9568], ["S", "1a", 0.4356, 0.5498, 0.5313], ["S", "1a", 0.7343, 0.2305, 0.8412]], "relaxed_in": "r²SCAN+rVV10", "starting_structure": "a calculated one from the Alexandria database", "slab": {"atoms": 64, "thickness_A": 20.2, "surface_cell": {"a": 6.1, "b": 11.78, "gamma": 106.6}}}, "ground_state": {"method": "r²SCAN+rVV10", "program": "dft", "energy_above_hull_meV_per_atom": 59, "magnetic_order": "none"}, "notes_on_the_results": {"notes": ["As cut, the slab has an electric field inside, from a polar cut or from charge that passes between its sides, and it wasn't relaxed. Another termination of this face needn't have one. Such a field tilts a slab's levels, and makes its energy depend on its thickness. So its figures are unreliable, and none is given as a value.", "The remaining notes are on the crystal's structure and ground state.", "The crystal's relaxation moved far from the starting structure."], "on_the_method": {"known_error": "None applies, since it gives no value."}}, "run_times": {"this_property": ["The learned potential PET-OMat, first guess at the structure, which DFT may not use (8 atoms): 9 s on 4 vCPUs (AMD EPYC).", "The learned potential PET-OMat, screening and relaxations of candidate slabs, 5 runs (at most 128 atoms): from 56 s (1 face) to 3.7 min (13 faces) on 16 vCPUs, summing to 8.2 min.", "r²SCAN+rVV10 single point, 23 runs: from 10 s (16 atoms, 40 k-points) to 7.4 min (64 atoms, 45 k-points, cell with vacuum) on 16 vCPUs, summing to 34 min.", "r²SCAN+rVV10 single point, 5 runs (8 atoms): from 14 s (80 k-points) to 31 s (108 k-points) on 4 vCPUs (Intel Xeon), summing to 2.0 min.", "r²SCAN+rVV10 relaxation in a fixed cell (48 atoms, 6 k-points, cell with vacuum, 14 steps): 2.1 min on 16 vCPUs (Intel Xeon).", "r²SCAN+rVV10 single point with band energies, 2 runs (8 atoms, bands at 1 k-point): 13 s (4×4×4 k-mesh) and 16 s (100 k-points) on 4 vCPUs (Intel Xeon).", "HSE06 single point with band energies (8 atoms, 100 k-points, bands at 7 k-points): 22 s on 16 vCPUs (AMD EPYC).", "Together these used 12 vCPU-hours.", "These runs were for 9 cuts of its faces together."]}}